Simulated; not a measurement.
{"material": "amorphous Si₀.₇B₀.₃O₁.₈₅ on GaN", "family": "amorphous insulators on GaN and silicon carbide", "design": {"channel": "GaN", "host": "Si", "guest": "B", "share": 0.3, "nitrogen": 0}, "what": "one periodic stack of amorphous Si₀.₇B₀.₃O₁.₈₅ and GaN(0001), with two interfaces", "formula": "Ga120B14H18N120O94Si32", "method": "Quenched from the melt with the learned potential PET-MAD, and partly relaxed in r²SCAN with the channel's inner planes held. The barriers use this stack's line-up, HSE06 edges for the channel, and dielectric-dependent PBE0 edges for the vibrating glass. The channel is two mirrored halves, whose backs are capped with hydrogen and face each other across a gap.", "check_against_measurements": {"summary": "Barriers for holes were compared with 18 photoemission values from three groups, mostly of simple oxides on GaN. A change of insulator within one group's values was 0.63 eV off, against 1.03 eV for predicting no change, but among the metal oxides alone it was hardly better than predicting no change. Barriers for electrons failed the same check (1.6 eV off, no better than no change), and oxynitrides, the interface's own dipole and the other properties are unchecked.", "properties": {"barrier for holes": {"bar": "missed, with an error in a change of 0.63 eV, where 0.5 was allowed and predicting no change gives 1.03", "least_change_taken_as_resolved": "0.65 eV"}}, "failed": {"barrier for electrons": "an error in a change of 1.63 eV, against a bar of 0.50 and 1.60 for predicting no change"}}, "known_limit": "Against 12 measured cases on GaN and SiC, ten of this method's conduction edges were within about 0.8 eV, as often high as low. MgO's was about 3 eV too low, and that of an oxide of Al and Ti 1.5 eV too high. So a change in the barrier for electrons between insulators was no better than predicting none.", "caveats": ["By our own rule, a cell is partly crystallised if its cations' strongest Bragg peak is over half a perfect crystal's. Glassy ones have 0.15 to 0.4 of it, and some lie between.", "The hybrid's gaps of these glasses can miss those of real films by about 2 eV either way. Silica's is 9.9 eV against a measured 8.9 (Afanas'ev and Stesmans, 2000), and MgO's barriers on GaN are 2.3 eV for holes and 0.1 for electrons, against a measured 1.2 and 2.8 (Supardan and colleagues, 2019)."], "against_photoemission": "This very pair wasn't compared. In the check's SiO₂ on GaN, the barrier for holes is within 0.1 eV of the median of 2 series of measurements (whose values span 1.2 eV). This design may miss by another amount.", "quench_ps": 13.8, "partly_crystallised": false, "strongest_bragg_peak_of_the_cations": 0.175, "barriers_ev": {"electrons": 4.331, "holes": 2.79}, "r2scan_gap_at_one_k_point_ev": 2.423, "largest_force_left_ev_angstrom": 0.208, "structure_from_learned_potential": {"lattice_angstrom": [[9.567, 5.524, 0.0], [-9.567, 5.524, 0.0], [0.0, 0.0, 47.752]], "sites_fractional": [["Ga", 0.9991, 0.4989, 0.583], ["Ga", 0.1632, 0.8432, 0.587], ["Ga", 0.0093, 0.993, 0.5871], ["Ga", 0.1682, 0.3363, 0.5877], ["Ga", 0.3352, 0.6661, 0.5882], ["Ga", 0.335, 0.166, 0.5823], ["Ga", 0.4908, 0.4936, 0.5859], ["Ga", 0.6668, 0.8281, 0.5883], ["Ga", 0.5074, 0.9998, 0.5899], ["Ga", 0.663, 0.3302, 0.5867], ["Ga", 0.8274, 0.6722, 0.5891], ["Ga", 0.8323, 0.1564, 0.5893], ["N", 0.1655, 0.6722, 0.5759], ["N", 0.3393, 0.9993, 0.5749], ["N", 0.168, 0.167, 0.5741], ["N", 0.3264, 0.4995, 0.5724], ["N", 0.5015, 0.8324, 0.5747], ["N", 0.4983, 0.331, 0.5719], ["N", 0.6592, 0.6577, 0.5733], ["N", 0.8405, 0.9934, 0.5746], ["N", 0.6701, 0.1661, 0.5745], ["N", 0.8323, 0.5033, 0.5764], ["N", 0.9951, 0.8255, 0.572], ["N", 0.9949, 0.3302, 0.5743], ["Ga", 0.168, 0.6684, 0.5333], ["Ga", 0.3353, 0.9992, 0.533], ["Ga", 0.1657, 0.1668, 0.5327], ["Ga", 0.3324, 0.5001, 0.5326], ["Ga", 0.5007, 0.8333, 0.5339], ["Ga", 0.5004, 0.3342, 0.5318], ["Ga", 0.6659, 0.6659, 0.5332], ["Ga", 0.834, 0.9986, 0.5337], ["Ga", 0.6672, 0.1659, 0.5338], ["Ga", 0.8322, 0.5012, 0.5335], ["Ga", 0.9987, 0.8321, 0.5322], ["Ga", 0.9987, 0.3313, 0.533], ["N", 0.0, 0.5, 0.5198], ["N", 0.1667, 0.8333, 0.5198], ["N", 0.0, 0.0, 0.5198], ["N", 0.1667, 0.3333, 0.5198], ["N", 0.3333, 0.6667, 0.5198], ["N", 0.3333, 0.1667, 0.5198], ["N", 0.5, 0.5, 0.5198], ["N", 0.6667, 0.8333, 0.5198], ["N", 0.5, 0.0, 0.5198], ["N", 0.6667, 0.3333, 0.5198], ["N", 0.8333, 0.6667, 0.5198], ["N", 0.8333, 0.1667, 0.5198], ["Ga", 0.0, 0.5, 0.4788], ["Ga", 0.1667, 0.8333, 0.4788], ["Ga", 0.0, 0.0, 0.4788], ["Ga", 0.1667, 0.3333, 0.4788], ["Ga", 0.3333, 0.6667, 0.4788], ["Ga", 0.3333, 0.1667, 0.4788], ["Ga", 0.5, 0.5, 0.4788], ["Ga", 0.6667, 0.8333, 0.4788], ["Ga", 0.5, 0.0, 0.4788], ["Ga", 0.6667, 0.3333, 0.4788], ["Ga", 0.8333, 0.6667, 0.4788], ["Ga", 0.8333, 0.1667, 0.4788], ["N", 0.1667, 0.6667, 0.4654], ["N", 0.3333, 1.0, 0.4654], ["N", 0.1667, 0.1667, 0.4654], ["N", 0.3333, 0.5, 0.4654], ["N", 0.5, 0.8333, 0.4654], ["N", 0.5, 0.3333, 0.4654], ["N", 0.6667, 0.6667, 0.4654], ["N", 0.8333, 1.0, 0.4654], ["N", 0.6667, 0.1667, 0.4654], ["N", 0.8333, 0.5, 0.4654], ["N", 0.0, 0.8333, 0.4654], ["N", 1.0, 0.3333, 0.4654], ["Ga", 0.1667, 0.6667, 0.4244], ["Ga", 0.3333, 1.0, 0.4244], ["Ga", 0.1667, 0.1667, 0.4244], ["Ga", 0.3333, 0.5, 0.4244], ["Ga", 0.5, 0.8333, 0.4244], ["Ga", 0.5, 0.3333, 0.4244], ["Ga", 0.6667, 0.6667, 0.4244], ["Ga", 0.8333, 1.0, 0.4244], ["Ga", 0.6667, 0.1667, 0.4244], ["Ga", 0.8333, 0.5, 0.4244], ["Ga", 0.0, 0.8333, 0.4244], ["Ga", 1.0, 0.3333, 0.4244], ["N", 0.0, 0.5, 0.411], ["N", 0.1667, 0.8333, 0.411], ["N", 0.0, 0.0, 0.411], ["N", 0.1667, 0.3333, 0.411], ["N", 0.3333, 0.6667, 0.411], ["N", 0.3333, 0.1667, 0.411], ["N", 0.5, 0.5, 0.411], ["N", 0.6667, 0.8333, 0.411], ["N", 0.5, 0.0, 0.411], ["N", 0.6667, 0.3333, 0.411], ["N", 0.8333, 0.6667, 0.411], ["N", 0.8333, 0.1667, 0.411], ["Ga", 0.0, 0.5, 0.37], ["Ga", 0.1667, 0.8333, 0.37], ["Ga", 0.0, 0.0, 0.37], ["Ga", 0.1667, 0.3333, 0.37], ["Ga", 0.3333, 0.6667, 0.37], ["Ga", 0.3333, 0.1667, 0.37], ["Ga", 0.5, 0.5, 0.37], ["Ga", 0.6667, 0.8333, 0.37], ["Ga", 0.5, 0.0, 0.37], ["Ga", 0.6667, 0.3333, 0.37], ["Ga", 0.8333, 0.6667, 0.37], ["Ga", 0.8333, 0.1667, 0.37], ["N", 0.1667, 0.6667, 0.3566], ["N", 0.3333, 1.0, 0.3566], ["N", 0.1667, 0.1667, 0.3566], ["N", 0.3333, 0.5, 0.3566], ["N", 0.5, 0.8333, 0.3566], ["N", 0.5, 0.3333, 0.3566], ["N", 0.6667, 0.6667, 0.3566], ["N", 0.8333, 1.0, 0.3566], ["N", 0.6667, 0.1667, 0.3566], ["N", 0.8333, 0.5, 0.3566], ["N", 0.0, 0.8333, 0.3566], ["N", 1.0, 0.3333, 0.3566], ["H", 0.3333, 1.0, 0.3352], ["H", 0.1667, 0.1667, 0.3352], ["H", 0.3333, 0.5, 0.3352], ["H", 0.5, 0.8333, 0.3352], ["H", 0.6667, 0.6667, 0.3352], ["H", 0.6667, 0.1667, 0.3352], ["H", 0.8333, 0.5, 0.3352], ["H", 0.0, 0.8333, 0.3352], ["H", 1.0, 0.3333, 0.3352], ["Ga", 0.9961, 0.503, 0.9978], ["Ga", 0.1706, 0.8357, 0.001], ["Ga", 0.9967, 0.0011, 0.0025], ["Ga", 0.164, 0.3335, 0.999], ["Ga", 0.3352, 0.6676, 0.9979], ["Ga", 0.323, 0.1631, 0.9987], ["Ga", 0.503, 0.5034, 0.9985], ["Ga", 0.6675, 0.8338, 0.0028], ["Ga", 0.4962, 0.9991, 0.0016], ["Ga", 0.6667, 0.325, 0.9986], ["Ga", 0.8335, 0.6652, 0.0026], ["Ga", 0.8305, 0.1628, 0.0026], ["N", 0.1667, 0.6646, 0.0125], ["N", 0.3328, 0.0042, 0.0144], ["N", 0.1616, 0.1679, 0.0149], ["N", 0.3336, 0.4993, 0.0119], ["N", 0.4994, 0.832, 0.0135], ["N", 0.4987, 0.3313, 0.0103], ["N", 0.6676, 0.6666, 0.0147], ["N", 0.8317, 0.9985, 0.0158], ["N", 0.6653, 0.1636, 0.0154], ["N", 0.8287, 0.4962, 0.0133], ["N", 0.0002, 0.8339, 0.0132], ["N", 0.997, 0.3364, 0.0119], ["Ga", 0.167, 0.6658, 0.0536], ["Ga", 0.3335, 0.0014, 0.0546], ["Ga", 0.1668, 0.1675, 0.0548], ["Ga", 0.3335, 0.5, 0.0533], ["Ga", 0.4993, 0.8329, 0.0544], ["Ga", 0.4999, 0.3328, 0.0529], ["Ga", 0.6664, 0.6661, 0.0551], ["Ga", 0.8333, 1.0, 0.0558], ["Ga", 0.6663, 0.1665, 0.0551], ["Ga", 0.8327, 0.4983, 0.0542], ["Ga", 0.0006, 0.8338, 0.0546], ["Ga", 0.0003, 0.3345, 0.0537], ["N", 0.0, 0.5, 0.0678], ["N", 0.1667, 0.8333, 0.0678], ["N", 0.0, 0.0, 0.0678], ["N", 0.1667, 0.3333, 0.0678], ["N", 0.3333, 0.6667, 0.0678], ["N", 0.3333, 0.1667, 0.0678], ["N", 0.5, 0.5, 0.0678], ["N", 0.6667, 0.8333, 0.0678], ["N", 0.5, 0.0, 0.0678], ["N", 0.6667, 0.3333, 0.0678], ["N", 0.8333, 0.6667, 0.0678], ["N", 0.8333, 0.1667, 0.0678], ["Ga", 0.0, 0.5, 0.1088], ["Ga", 0.1667, 0.8333, 0.1088], ["Ga", 0.0, 0.0, 0.1088], ["Ga", 0.1667, 0.3333, 0.1088], ["Ga", 0.3333, 0.6667, 0.1088], ["Ga", 0.3333, 0.1667, 0.1088], ["Ga", 0.5, 0.5, 0.1088], ["Ga", 0.6667, 0.8333, 0.1088], ["Ga", 0.5, 0.0, 0.1088], ["Ga", 0.6667, 0.3333, 0.1088], ["Ga", 0.8333, 0.6667, 0.1088], ["Ga", 0.8333, 0.1667, 0.1088], ["N", 0.1667, 0.6667, 0.1222], ["N", 0.3333, 1.0, 0.1222], ["N", 0.1667, 0.1667, 0.1222], ["N", 0.3333, 0.5, 0.1222], ["N", 0.5, 0.8333, 0.1222], ["N", 0.5, 0.3333, 0.1222], ["N", 0.6667, 0.6667, 0.1222], ["N", 0.8333, 1.0, 0.1222], ["N", 0.6667, 0.1667, 0.1222], ["N", 0.8333, 0.5, 0.1222], ["N", 0.0, 0.8333, 0.1222], ["N", 1.0, 0.3333, 0.1222], ["Ga", 0.1667, 0.6667, 0.1632], ["Ga", 0.3333, 1.0, 0.1632], ["Ga", 0.1667, 0.1667, 0.1632], ["Ga", 0.3333, 0.5, 0.1632], ["Ga", 0.5, 0.8333, 0.1632], ["Ga", 0.5, 0.3333, 0.1632], ["Ga", 0.6667, 0.6667, 0.1632], ["Ga", 0.8333, 1.0, 0.1632], ["Ga", 0.6667, 0.1667, 0.1632], ["Ga", 0.8333, 0.5, 0.1632], ["Ga", 0.0, 0.8333, 0.1632], ["Ga", 1.0, 0.3333, 0.1632], ["N", 0.0, 0.5, 0.1766], ["N", 0.1667, 0.8333, 0.1766], ["N", 0.0, 0.0, 0.1766], ["N", 0.1667, 0.3333, 0.1766], ["N", 0.3333, 0.6667, 0.1766], ["N", 0.3333, 0.1667, 0.1766], ["N", 0.5, 0.5, 0.1766], ["N", 0.6667, 0.8333, 0.1766], ["N", 0.5, 0.0, 0.1766], ["N", 0.6667, 0.3333, 0.1766], ["N", 0.8333, 0.6667, 0.1766], ["N", 0.8333, 0.1667, 0.1766], ["Ga", 0.0, 0.5, 0.2176], ["Ga", 0.1667, 0.8333, 0.2176], ["Ga", 0.0, 0.0, 0.2176], ["Ga", 0.1667, 0.3333, 0.2176], ["Ga", 0.3333, 0.6667, 0.2176], ["Ga", 0.3333, 0.1667, 0.2176], ["Ga", 0.5, 0.5, 0.2176], ["Ga", 0.6667, 0.8333, 0.2176], ["Ga", 0.5, 0.0, 0.2176], ["Ga", 0.6667, 0.3333, 0.2176], ["Ga", 0.8333, 0.6667, 0.2176], ["Ga", 0.8333, 0.1667, 0.2176], ["N", 0.1667, 0.6667, 0.231], ["N", 0.3333, 1.0, 0.231], ["N", 0.1667, 0.1667, 0.231], ["N", 0.3333, 0.5, 0.231], ["N", 0.5, 0.8333, 0.231], ["N", 0.5, 0.3333, 0.231], ["N", 0.6667, 0.6667, 0.231], ["N", 0.8333, 1.0, 0.231], ["N", 0.6667, 0.1667, 0.231], ["N", 0.8333, 0.5, 0.231], ["N", 0.0, 0.8333, 0.231], ["N", 1.0, 0.3333, 0.231], ["H", 0.3333, 1.0, 0.2523], ["H", 0.1667, 0.1667, 0.2523], ["H", 0.3333, 0.5, 0.2523], ["H", 0.5, 0.8333, 0.2523], ["H", 0.6667, 0.6667, 0.2523], ["H", 0.6667, 0.1667, 0.2523], ["H", 0.8333, 0.5, 0.2523], ["H", 0.0, 0.8333, 0.2523], ["H", 1.0, 0.3333, 0.2523], ["O", 0.8764, 0.199, 0.845], ["B", 0.6131, 0.5635, 0.7912], ["O", 0.2623, 0.6478, 0.8582], ["O", 0.256, 0.1476, 0.963], ["B", 0.829, 0.9936, 0.952], ["Si", 0.6938, 0.6869, 0.9495], ["Si", 0.5573, 0.4761, 0.7359], ["O", 0.325, 0.7145, 0.6708], ["O", 0.5963, 0.4454, 0.8032], ["Si", 0.1449, 0.9636, 0.6505], ["O", 0.9785, 0.5372, 0.9605], ["Si", 0.1976, 0.8519, 0.9315], ["O", 0.6454, 0.7798, 0.6251], ["O", 0.6237, 0.7772, 0.7148], ["O", 0.8529, 0.002, 0.7073], ["O", 0.9706, 0.3789, 0.6421], ["B", 0.3776, 0.192, 0.6694], ["O", 0.9574, 0.3864, 0.7516], ["O", 0.8703, 0.6995, 0.8726], ["Si", 0.3153, 0.5179, 0.7385], ["Si", 0.7393, 0.8338, 0.7991], ["Si", 0.3147, 0.5578, 0.8758], ["O", 0.0336, 0.7409, 0.9232], ["O", 0.3068, 0.2628, 0.6738], ["O", 0.6172, 0.5812, 0.7629], ["B", 0.2271, 0.1778, 0.8041], ["B", 0.0536, 0.3163, 0.6443], ["Si", 0.2272, 0.6728, 0.6978], ["O", 0.7809, 0.3211, 0.8126], ["O", 0.7287, 0.8405, 0.9641], ["O", 0.3683, 0.6823, 0.9608], ["O", 0.0679, 0.6242, 0.6889], ["Si", 0.2642, 0.2884, 0.8546], ["Si", 0.0303, 0.9156, 0.7766], ["Si", 0.1342, 0.6469, 0.8413], ["O", 0.6861, 0.8622, 0.7696], ["O", 0.8477, 0.5139, 0.7288], ["O", 0.6714, 0.5517, 0.7113], ["O", 0.8286, 0.6658, 0.9614], ["Si", 0.7217, 0.8794, 0.6896], ["O", 0.2741, 0.8085, 0.7174], ["O", 0.664, 0.1074, 0.9181], ["O", 0.184, 0.709, 0.8101], ["O", 0.6207, 0.5, 0.8751], ["Si", 0.7352, 0.0453, 0.8436], ["O", 0.5915, 0.5117, 0.6534], ["O", 0.9032, 0.6984, 0.6963], ["Si", 0.0367, 0.3152, 0.7663], ["Si", 0.6281, 0.3868, 0.6528], ["B", 0.194, 0.788, 0.7872], ["O", 0.1388, 0.9614, 0.6158], ["O", 0.3139, 0.8462, 0.7721], ["O", 0.1069, 0.281, 0.6228], ["O", 0.1381, 0.305, 0.961], ["O", 0.7731, 0.8058, 0.6669], ["Si", 0.1692, 0.0563, 0.896], ["B", 0.5149, 0.5053, 0.8621], ["O", 0.065, 0.0428, 0.6619], ["Si", 0.3821, 0.7217, 0.9284], ["O", 0.7035, 0.2876, 0.9625], ["Si", 0.6756, 0.9719, 0.9076], ["O", 0.905, 0.3481, 0.6976], ["O", 0.6968, 0.2344, 0.7317], ["O", 0.8015, 0.5198, 0.9159], ["O", 0.0942, 0.7515, 0.8575], ["B", 0.0163, 0.7105, 0.6827], ["O", 0.5207, 0.9925, 0.6276], ["O", 0.7509, 0.9363, 0.8239], ["O", 0.5301, 0.9222, 0.7397], ["O", 0.5543, 0.5606, 0.9619], ["O", 0.4267, 0.3943, 0.8447], ["O", 0.3608, 0.2702, 0.7968], ["Si", 0.1403, 0.1888, 0.6797], ["O", 0.1495, 0.0668, 0.7875], ["O", 0.1717, 0.1994, 0.8282], ["O", 0.8432, 0.7443, 0.6245], ["O", 0.6428, 0.9434, 0.6717], ["O", 0.6146, 0.3201, 0.6225], ["O", 0.0159, 0.3195, 0.7997], ["O", 0.9715, 0.0314, 0.9631], ["O", 0.4765, 0.6022, 0.8677], ["O", 0.4116, 0.0662, 0.7364], ["B", 0.0089, 0.7938, 0.8695], ["O", 0.4243, 0.6638, 0.7539], ["O", 0.0767, 0.2862, 0.6708], ["Si", 0.3778, 0.9077, 0.7414], ["O", 0.5117, 0.2321, 0.8267], ["O", 0.0826, 0.8084, 0.6621], ["O", 0.7927, 0.08, 0.6242], ["O", 0.533, 0.3281, 0.7459], ["O", 0.6951, 0.9783, 0.8744], ["O", 0.5427, 0.8275, 0.9183], ["O", 0.9899, 0.9341, 0.7449], ["B", 0.751, 0.773, 0.6389], ["O", 0.2158, 0.3911, 0.8686], ["Si", 0.7518, 0.6032, 0.8945], ["O", 0.0551, 0.93, 0.8768], ["O", 0.2932, 0.794, 0.9195], ["Si", 0.6633, 0.0456, 0.6454], ["O", 0.7096, 0.6926, 0.916], ["O", 0.0106, 0.4843, 0.8398], ["O", 0.7837, 0.0931, 0.9647], ["Si", 0.5553, 0.1965, 0.7485], ["O", 0.4098, 0.4322, 0.6201], ["O", 0.109, 0.1302, 0.917], ["B", 0.3495, 0.6414, 0.6505], ["O", 0.6363, 0.6722, 0.8085], ["O", 0.5124, 0.0166, 0.9638], ["O", 0.8931, 0.8533, 0.7959], ["O", 0.5176, 0.2626, 0.6733], ["O", 0.2476, 0.9955, 0.9146], ["O", 0.7154, 0.1943, 0.6608], ["O", 0.2966, 0.635, 0.6247], ["Si", 0.5702, 0.8025, 0.7448], ["Si", 0.6595, 0.1334, 0.9513], ["Si", 0.9165, 0.6062, 0.9402], ["Si", 0.6196, 0.1935, 0.8123], ["Si", 0.1305, 0.164, 0.95], ["O", 0.6115, 0.0648, 0.83], ["O", 0.203, 0.4059, 0.7604], ["O", 0.229, 0.5473, 0.7149], ["Si", 0.8498, 0.3434, 0.6663], ["O", 0.0852, 0.8057, 0.779], ["O", 0.2748, 0.1831, 0.8762], ["O", 0.3184, 0.5815, 0.9091], ["O", 0.1191, 0.1599, 0.7128], ["O", 0.9676, 0.1555, 0.755], ["Si", 0.8502, 0.3695, 0.7274], ["O", 0.4193, 0.5745, 0.659], ["O", 0.7892, 0.4511, 0.6637], ["O", 0.3089, 0.0564, 0.6599], ["O", 0.8146, 0.9878, 0.9233], ["O", 0.5737, 0.1554, 0.78], ["B", 0.8084, 0.5871, 0.7117], ["Si", 0.924, 0.3339, 0.8244], ["B", 0.483, 0.3238, 0.8123], ["O", 0.1971, 0.8636, 0.9644], ["Si", 0.9771, 0.0598, 0.7301], ["B", 0.4699, 0.5043, 0.6441], ["O", 0.4096, 0.4571, 0.7258]]}, "structure_after_r2scan": {"lattice_angstrom": [[9.567, 5.524, 0.0], [-9.567, 5.524, 0.0], [0.0, 0.0, 47.752]], "sites_fractional": [["Ga", 0.002, 0.4987, 0.585], ["Ga", 0.1751, 0.8441, 0.5873], ["Ga", 0.9883, 0.9816, 0.5892], ["Ga", 0.1676, 0.3351, 0.5859], ["Ga", 0.3401, 0.6644, 0.5899], ["Ga", 0.3189, 0.1471, 0.5865], ["Ga", 0.4984, 0.4952, 0.5881], ["Ga", 0.6657, 0.8308, 0.5871], ["Ga", 0.5107, 0.0017, 0.5893], ["Ga", 0.6637, 0.3388, 0.5877], ["Ga", 0.8349, 0.677, 0.5877], ["Ga", 0.8345, 0.1617, 0.5873], ["N", 0.1691, 0.669, 0.5766], ["N", 0.3446, 0.9978, 0.5732], ["N", 0.1569, 0.1582, 0.5757], ["N", 0.3324, 0.4998, 0.5728], ["N", 0.5015, 0.8329, 0.5743], ["N", 0.4866, 0.3215, 0.5747], ["N", 0.6657, 0.6622, 0.5739], ["N", 0.8337, 0.9956, 0.5731], ["N", 0.6721, 0.175, 0.5748], ["N", 0.8385, 0.5066, 0.5753], ["N", 0.0065, 0.8307, 0.5728], ["N", 0.9972, 0.3319, 0.5736], ["Ga", 0.1683, 0.668, 0.534], ["Ga", 0.3359, 0.9999, 0.5328], ["Ga", 0.1647, 0.1651, 0.5338], ["Ga", 0.3337, 0.5011, 0.5331], ["Ga", 0.5001, 0.8334, 0.5338], ["Ga", 0.4975, 0.3319, 0.5336], ["Ga", 0.6662, 0.6662, 0.5333], ["Ga", 0.8335, 0.9991, 0.5331], ["Ga", 0.6671, 0.1676, 0.5339], ["Ga", 0.8339, 0.5014, 0.5334], ["Ga", 0.0008, 0.8332, 0.5326], ["Ga", 0.9991, 0.3323, 0.5328], ["N", 0.0, 0.5, 0.5198], ["N", 0.1667, 0.8333, 0.5198], ["N", 0.0, 0.0, 0.5198], ["N", 0.1667, 0.3333, 0.5198], ["N", 0.3333, 0.6667, 0.5198], ["N", 0.3333, 0.1667, 0.5198], ["N", 0.5, 0.5, 0.5198], ["N", 0.6667, 0.8333, 0.5198], ["N", 0.5, 0.0, 0.5198], ["N", 0.6667, 0.3333, 0.5198], ["N", 0.8333, 0.6667, 0.5198], ["N", 0.8333, 0.1667, 0.5198], ["Ga", 0.0, 0.5, 0.4788], ["Ga", 0.1667, 0.8333, 0.4788], ["Ga", 0.0, 0.0, 0.4788], ["Ga", 0.1667, 0.3333, 0.4788], ["Ga", 0.3333, 0.6667, 0.4788], ["Ga", 0.3333, 0.1667, 0.4788], ["Ga", 0.5, 0.5, 0.4788], ["Ga", 0.6667, 0.8333, 0.4788], ["Ga", 0.5, 0.0, 0.4788], ["Ga", 0.6667, 0.3333, 0.4788], ["Ga", 0.8333, 0.6667, 0.4788], ["Ga", 0.8333, 0.1667, 0.4788], ["N", 0.1667, 0.6667, 0.4654], ["N", 0.3333, 1.0, 0.4654], ["N", 0.1667, 0.1667, 0.4654], ["N", 0.3333, 0.5, 0.4654], ["N", 0.5, 0.8333, 0.4654], ["N", 0.5, 0.3333, 0.4654], ["N", 0.6667, 0.6667, 0.4654], ["N", 0.8333, 1.0, 0.4654], ["N", 0.6667, 0.1667, 0.4654], ["N", 0.8333, 0.5, 0.4654], ["N", 0.0, 0.8333, 0.4654], ["N", 1.0, 0.3333, 0.4654], ["Ga", 0.1667, 0.6667, 0.4244], ["Ga", 0.3333, 1.0, 0.4244], ["Ga", 0.1667, 0.1667, 0.4244], ["Ga", 0.3333, 0.5, 0.4244], ["Ga", 0.5, 0.8333, 0.4244], ["Ga", 0.5, 0.3333, 0.4244], ["Ga", 0.6667, 0.6667, 0.4244], ["Ga", 0.8333, 1.0, 0.4244], ["Ga", 0.6667, 0.1667, 0.4244], ["Ga", 0.8333, 0.5, 0.4244], ["Ga", 0.0, 0.8333, 0.4244], ["Ga", 1.0, 0.3333, 0.4244], ["N", 0.0, 0.5, 0.411], ["N", 0.1667, 0.8333, 0.411], ["N", 0.0, 0.0, 0.411], ["N", 0.1667, 0.3333, 0.411], ["N", 0.3333, 0.6667, 0.411], ["N", 0.3333, 0.1667, 0.411], ["N", 0.5, 0.5, 0.411], ["N", 0.6667, 0.8333, 0.411], ["N", 0.5, 0.0, 0.411], ["N", 0.6667, 0.3333, 0.411], ["N", 0.8333, 0.6667, 0.411], ["N", 0.8333, 0.1667, 0.411], ["Ga", 0.0, 0.5, 0.37], ["Ga", 0.1667, 0.8333, 0.37], ["Ga", 0.0, 0.0, 0.37], ["Ga", 0.1667, 0.3333, 0.37], ["Ga", 0.3333, 0.6667, 0.37], ["Ga", 0.3333, 0.1667, 0.37], ["Ga", 0.5, 0.5, 0.37], ["Ga", 0.6667, 0.8333, 0.37], ["Ga", 0.5, 0.0, 0.37], ["Ga", 0.6667, 0.3333, 0.37], ["Ga", 0.8333, 0.6667, 0.37], ["Ga", 0.8333, 0.1667, 0.37], ["N", 0.1667, 0.6667, 0.3566], ["N", 0.3333, 1.0, 0.3566], ["N", 0.1667, 0.1667, 0.3566], ["N", 0.3333, 0.5, 0.3566], ["N", 0.5, 0.8333, 0.3566], ["N", 0.5, 0.3333, 0.3566], ["N", 0.6667, 0.6667, 0.3566], ["N", 0.8333, 1.0, 0.3566], ["N", 0.6667, 0.1667, 0.3566], ["N", 0.8333, 0.5, 0.3566], ["N", 0.0, 0.8333, 0.3566], ["N", 1.0, 0.3333, 0.3566], ["H", 0.3333, 1.0, 0.3352], ["H", 0.1667, 0.1667, 0.3352], ["H", 0.3333, 0.5, 0.3352], ["H", 0.5, 0.8333, 0.3352], ["H", 0.6667, 0.6667, 0.3352], ["H", 0.6667, 0.1667, 0.3352], ["H", 0.8333, 0.5, 0.3352], ["H", 0.0, 0.8333, 0.3352], ["H", 1.0, 0.3333, 0.3352], ["Ga", 0.9979, 0.5053, 0.9979], ["Ga", 0.1717, 0.8382, 0.0004], ["Ga", 0.998, 0.0028, 0.0021], ["Ga", 0.1651, 0.3361, 0.9993], ["Ga", 0.3384, 0.671, 0.9972], ["Ga", 0.324, 0.1654, 0.9983], ["Ga", 0.5053, 0.5061, 0.998], ["Ga", 0.6692, 0.836, 0.0024], ["Ga", 0.4982, 0.0014, 0.0014], ["Ga", 0.6681, 0.3274, 0.9989], ["Ga", 0.8354, 0.6674, 0.0027], ["Ga", 0.8318, 0.1648, 0.0026], ["N", 0.1695, 0.6679, 0.012], ["N", 0.3344, 0.0063, 0.0141], ["N", 0.1625, 0.1693, 0.0148], ["N", 0.3359, 0.5024, 0.0115], ["N", 0.5016, 0.8345, 0.0135], ["N", 0.4998, 0.3336, 0.0103], ["N", 0.6694, 0.6691, 0.0145], ["N", 0.8333, 0.0004, 0.0157], ["N", 0.667, 0.1656, 0.0154], ["N", 0.8304, 0.4985, 0.0134], ["N", 0.0016, 0.8361, 0.0133], ["N", 0.9978, 0.3383, 0.0122], ["Ga", 0.1675, 0.6665, 0.0534], ["Ga", 0.3337, 0.0017, 0.0544], ["Ga", 0.1667, 0.1675, 0.0547], ["Ga", 0.3339, 0.5006, 0.0532], ["Ga", 0.4996, 0.8332, 0.0543], ["Ga", 0.4998, 0.3331, 0.0528], ["Ga", 0.6665, 0.6664, 0.0549], ["Ga", 0.8334, 0.0001, 0.0556], ["Ga", 0.6664, 0.1666, 0.0552], ["Ga", 0.8328, 0.4987, 0.0542], ["Ga", 0.0008, 0.8342, 0.0546], ["Ga", 0.0002, 0.3347, 0.0538], ["N", 0.0, 0.5, 0.0678], ["N", 0.1667, 0.8333, 0.0678], ["N", 0.0, 0.0, 0.0678], ["N", 0.1667, 0.3333, 0.0678], ["N", 0.3333, 0.6667, 0.0678], ["N", 0.3333, 0.1667, 0.0678], ["N", 0.5, 0.5, 0.0678], ["N", 0.6667, 0.8333, 0.0678], ["N", 0.5, 0.0, 0.0678], ["N", 0.6667, 0.3333, 0.0678], ["N", 0.8333, 0.6667, 0.0678], ["N", 0.8333, 0.1667, 0.0678], ["Ga", 0.0, 0.5, 0.1088], ["Ga", 0.1667, 0.8333, 0.1088], ["Ga", 0.0, 0.0, 0.1088], ["Ga", 0.1667, 0.3333, 0.1088], ["Ga", 0.3333, 0.6667, 0.1088], ["Ga", 0.3333, 0.1667, 0.1088], ["Ga", 0.5, 0.5, 0.1088], ["Ga", 0.6667, 0.8333, 0.1088], ["Ga", 0.5, 0.0, 0.1088], ["Ga", 0.6667, 0.3333, 0.1088], ["Ga", 0.8333, 0.6667, 0.1088], ["Ga", 0.8333, 0.1667, 0.1088], ["N", 0.1667, 0.6667, 0.1222], ["N", 0.3333, 1.0, 0.1222], ["N", 0.1667, 0.1667, 0.1222], ["N", 0.3333, 0.5, 0.1222], ["N", 0.5, 0.8333, 0.1222], ["N", 0.5, 0.3333, 0.1222], ["N", 0.6667, 0.6667, 0.1222], ["N", 0.8333, 1.0, 0.1222], ["N", 0.6667, 0.1667, 0.1222], ["N", 0.8333, 0.5, 0.1222], ["N", 0.0, 0.8333, 0.1222], ["N", 1.0, 0.3333, 0.1222], ["Ga", 0.1667, 0.6667, 0.1632], ["Ga", 0.3333, 1.0, 0.1632], ["Ga", 0.1667, 0.1667, 0.1632], ["Ga", 0.3333, 0.5, 0.1632], ["Ga", 0.5, 0.8333, 0.1632], ["Ga", 0.5, 0.3333, 0.1632], ["Ga", 0.6667, 0.6667, 0.1632], ["Ga", 0.8333, 1.0, 0.1632], ["Ga", 0.6667, 0.1667, 0.1632], ["Ga", 0.8333, 0.5, 0.1632], ["Ga", 0.0, 0.8333, 0.1632], ["Ga", 1.0, 0.3333, 0.1632], ["N", 0.0, 0.5, 0.1766], ["N", 0.1667, 0.8333, 0.1766], ["N", 0.0, 0.0, 0.1766], ["N", 0.1667, 0.3333, 0.1766], ["N", 0.3333, 0.6667, 0.1766], ["N", 0.3333, 0.1667, 0.1766], ["N", 0.5, 0.5, 0.1766], ["N", 0.6667, 0.8333, 0.1766], ["N", 0.5, 0.0, 0.1766], ["N", 0.6667, 0.3333, 0.1766], ["N", 0.8333, 0.6667, 0.1766], ["N", 0.8333, 0.1667, 0.1766], ["Ga", 0.0, 0.5, 0.2176], ["Ga", 0.1667, 0.8333, 0.2176], ["Ga", 0.0, 0.0, 0.2176], ["Ga", 0.1667, 0.3333, 0.2176], ["Ga", 0.3333, 0.6667, 0.2176], ["Ga", 0.3333, 0.1667, 0.2176], ["Ga", 0.5, 0.5, 0.2176], ["Ga", 0.6667, 0.8333, 0.2176], ["Ga", 0.5, 0.0, 0.2176], ["Ga", 0.6667, 0.3333, 0.2176], ["Ga", 0.8333, 0.6667, 0.2176], ["Ga", 0.8333, 0.1667, 0.2176], ["N", 0.1667, 0.6667, 0.231], ["N", 0.3333, 1.0, 0.231], ["N", 0.1667, 0.1667, 0.231], ["N", 0.3333, 0.5, 0.231], ["N", 0.5, 0.8333, 0.231], ["N", 0.5, 0.3333, 0.231], ["N", 0.6667, 0.6667, 0.231], ["N", 0.8333, 1.0, 0.231], ["N", 0.6667, 0.1667, 0.231], ["N", 0.8333, 0.5, 0.231], ["N", 0.0, 0.8333, 0.231], ["N", 1.0, 0.3333, 0.231], ["H", 0.3333, 1.0, 0.2523], ["H", 0.1667, 0.1667, 0.2523], ["H", 0.3333, 0.5, 0.2523], ["H", 0.5, 0.8333, 0.2523], ["H", 0.6667, 0.6667, 0.2523], ["H", 0.6667, 0.1667, 0.2523], ["H", 0.8333, 0.5, 0.2523], ["H", 0.0, 0.8333, 0.2523], ["H", 1.0, 0.3333, 0.2523], ["O", 0.8916, 0.2396, 0.8455], ["B", 0.6472, 0.617, 0.7928], ["O", 0.2788, 0.6732, 0.8583], ["O", 0.2597, 0.1582, 0.9626], ["B", 0.8308, 0.9992, 0.9515], ["Si", 0.7006, 0.6928, 0.9493], ["Si", 0.5834, 0.5167, 0.7382], ["O", 0.3502, 0.7829, 0.6721], ["O", 0.619, 0.4989, 0.8067], ["Si", 0.1916, 0.0126, 0.6512], ["O", 0.9837, 0.5421, 0.9608], ["Si", 0.198, 0.8628, 0.9312], ["O", 0.6684, 0.8272, 0.6252], ["O", 0.6545, 0.8322, 0.7129], ["O", 0.8899, 0.0539, 0.7079], ["O", 0.0044, 0.4335, 0.6394], ["B", 0.416, 0.2531, 0.6682], ["O", 0.9715, 0.4085, 0.7481], ["O", 0.8752, 0.6916, 0.8721], ["Si", 0.3441, 0.5647, 0.7385], ["Si", 0.7772, 0.8933, 0.7972], ["Si", 0.3203, 0.5735, 0.8756], ["O", 0.038, 0.7419, 0.9227], ["O", 0.3431, 0.3224, 0.6714], ["O", 0.6454, 0.625, 0.7643], ["B", 0.2566, 0.2265, 0.8009], ["B", 0.0886, 0.3711, 0.6432], ["Si", 0.2529, 0.7225, 0.6991], ["O", 0.7963, 0.3621, 0.813], ["O", 0.7312, 0.8454, 0.9636], ["O", 0.3806, 0.6955, 0.9604], ["O", 0.0924, 0.6693, 0.6901], ["Si", 0.2638, 0.3028, 0.8535], ["Si", 0.0699, 0.9661, 0.7754], ["Si", 0.1541, 0.6805, 0.8417], ["O", 0.7192, 0.9113, 0.7673], ["O", 0.8748, 0.5506, 0.7272], ["O", 0.6958, 0.5924, 0.7132], ["O", 0.8347, 0.6715, 0.9616], ["Si", 0.7587, 0.9405, 0.6892], ["O", 0.287, 0.8458, 0.7213], ["O", 0.6682, 0.1177, 0.9181], ["O", 0.2085, 0.7481, 0.8111], ["O", 0.6205, 0.5032, 0.8777], ["Si", 0.7505, 0.0861, 0.8435], ["O", 0.6311, 0.5898, 0.6564], ["O", 0.9254, 0.7427, 0.6971], ["Si", 0.061, 0.3569, 0.7655], ["Si", 0.6657, 0.4662, 0.6514], ["B", 0.2193, 0.8309, 0.789], ["O", 0.2044, 0.9959, 0.6169], ["O", 0.3425, 0.8974, 0.7747], ["O", 0.1576, 0.3515, 0.6228], ["O", 0.1378, 0.3113, 0.9615], ["O", 0.8163, 0.8779, 0.665], ["Si", 0.1573, 0.0616, 0.8954], ["B", 0.5155, 0.5111, 0.8648], ["O", 0.1111, 0.1, 0.6568], ["Si", 0.3894, 0.7366, 0.928], ["O", 0.705, 0.2922, 0.9628], ["Si", 0.6821, 0.9855, 0.9064], ["O", 0.9193, 0.3838, 0.6934], ["O", 0.7125, 0.2717, 0.727], ["O", 0.8044, 0.5216, 0.9167], ["O", 0.1111, 0.7813, 0.8587], ["B", 0.0429, 0.7584, 0.6845], ["O", 0.5504, 0.0283, 0.6264], ["O", 0.7743, 0.9925, 0.8211], ["O", 0.5506, 0.9656, 0.7392], ["O", 0.5608, 0.5653, 0.9614], ["O", 0.4299, 0.4013, 0.8478], ["O", 0.383, 0.3409, 0.7945], ["Si", 0.175, 0.2393, 0.6767], ["O", 0.2042, 0.1136, 0.7841], ["O", 0.1867, 0.2298, 0.8245], ["O", 0.8871, 0.8393, 0.6189], ["O", 0.6866, 0.0161, 0.6726], ["O", 0.6596, 0.441, 0.6179], ["O", 0.0265, 0.3557, 0.7983], ["O", 0.9736, 0.0364, 0.9628], ["O", 0.4821, 0.6129, 0.8693], ["O", 0.4326, 0.1096, 0.7372], ["B", 0.0089, 0.801, 0.8702], ["O", 0.4574, 0.7112, 0.7529], ["O", 0.1011, 0.3304, 0.6697], ["Si", 0.3995, 0.9519, 0.7433], ["O", 0.5173, 0.262, 0.819], ["O", 0.1128, 0.8617, 0.665], ["O", 0.8291, 0.1202, 0.6242], ["O", 0.5673, 0.3721, 0.7488], ["O", 0.7087, 0.0056, 0.8732], ["O", 0.5482, 0.8387, 0.9161], ["O", 0.0332, 0.9792, 0.743], ["B", 0.7881, 0.8474, 0.6373], ["O", 0.2177, 0.4082, 0.8674], ["Si", 0.7577, 0.6062, 0.895], ["O", 0.0333, 0.9299, 0.8789], ["O", 0.3051, 0.8158, 0.921], ["Si", 0.6963, 0.0959, 0.6435], ["O", 0.7231, 0.7031, 0.9161], ["O", 0.0285, 0.5204, 0.8392], ["O", 0.7855, 0.0975, 0.9646], ["Si", 0.583, 0.2358, 0.7475], ["O", 0.4509, 0.5242, 0.6223], ["O", 0.109, 0.1431, 0.917], ["B", 0.3827, 0.7144, 0.652], ["O", 0.6855, 0.7339, 0.8083], ["O", 0.5151, 0.0212, 0.9637], ["O", 0.9366, 0.9293, 0.7944], ["O", 0.5575, 0.3282, 0.6688], ["O", 0.2393, 0.0021, 0.9133], ["O", 0.7406, 0.2567, 0.6513], ["O", 0.3296, 0.7064, 0.6259], ["Si", 0.5998, 0.852, 0.7433], ["Si", 0.6621, 0.139, 0.9513], ["Si", 0.9216, 0.6104, 0.9404], ["Si", 0.6387, 0.2301, 0.8103], ["Si", 0.132, 0.1719, 0.95], ["O", 0.6258, 0.1077, 0.8309], ["O", 0.2262, 0.4637, 0.7607], ["O", 0.2653, 0.5958, 0.7132], ["Si", 0.8758, 0.3965, 0.6621], ["O", 0.1078, 0.8445, 0.7807], ["O", 0.2528, 0.1811, 0.8735], ["O", 0.3168, 0.5953, 0.9089], ["O", 0.1566, 0.201, 0.7096], ["O", 0.0179, 0.2013, 0.7546], ["Si", 0.8691, 0.4029, 0.724], ["O", 0.4609, 0.6579, 0.6615], ["O", 0.8256, 0.5128, 0.6609], ["O", 0.3499, 0.1116, 0.6631], ["O", 0.8175, 0.9962, 0.9227], ["O", 0.6169, 0.1904, 0.7774], ["B", 0.8331, 0.6285, 0.7124], ["Si", 0.9391, 0.3712, 0.824], ["B", 0.5039, 0.3697, 0.808], ["O", 0.1894, 0.8768, 0.9641], ["Si", 0.021, 0.1066, 0.7289], ["B", 0.5143, 0.5908, 0.6462], ["O", 0.4335, 0.4932, 0.7281]]}, "definitions": "The barrier for holes is the channel's valence edge less the insulator's, and that for electrons is the insulator's conduction edge less the channel's. By our own rule, the glass's valence edge passes over one filled level for every 20 anions, which in oxides usually puts it 0.2 to 0.7 eV under the highest, and with nitrogen can put it further. Its conduction edge passes over up to as many empty levels that are spread over fewer than ten atoms.", "run_times": ["r²SCAN and HSE06 on the channel's crystal (4 atoms): 11 s on 16 vCPUs (Intel Xeon).", "melt, quench and vibrations of the glass with PET-MAD, 6 runs (114 atoms): 1,410 to 1,624 s each on 4 vCPUs (Intel Xeon).", "r²SCAN relaxation of the glass in the DFT code, 6 runs (114 atoms): 111 to 487 s each on 16 vCPUs (AMD EPYC, Intel Xeon).", "levels of the glass in the DFT code, once with HSE06 and twice with dielectric-dependent PBE0, 6 runs (114 atoms): 190 to 343 s each on 16 vCPUs (AMD EPYC).", "melt and quench of the insulator on the channel with PET-MAD, 10 runs (308 atoms): 949 to 1,938 s each on 16 vCPUs (AMD EPYC, Intel Xeon).", "r²SCAN relaxation of the stack in the DFT code, 10 runs (398 atoms): 405 to 682 s each on 16 vCPUs (AMD EPYC, Intel Xeon)."]}